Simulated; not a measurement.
{"series": "Ions by the loss of H from AsH₃₋ₙFₙ, in the gas", "what_changes": "the number of H ligands that F replaces, n", "about": "These values are gathered from the members' own records, and the series may have further members that aren't given here. A pair of members is compared in the methods that have both. The methods disagree on it if two put it in opposite orders, each by more than any stated margin, and it's otherwise too close to tell if one is within that margin. Signs are counted likewise. A percentage is null where the mean size is within the margin. Agreement between methods doesn't show that they're right.", "quantities": [{"quantity": "the threshold at 0 K of dissociative attachment, with the electron on what is lost, in eV", "methods_and_checks": ["A threshold is the least energy that an electron has to bring for the parts at rest, with no barrier or resonance calculated, and a negative one means that the step gives out energy. Single points in PySCF, in a triple-zeta basis with diffuse functions (quadruple zeta for CCSD(T)), on ωB97X-D3(BJ) structures, with a shared spin–orbit shift and, unless the value is vertical, zero-point energy. A member may never have been made. Each ion has the lowest form that any start reached. Other isomers weren't searched for, and may lie lower. Thresholds of attachment aren't checked against measurements."], "members": [{"member": "e⁻ + AsH3 → AsH2 + H⁻", "ωB97M-V": 2.33, "PBE0-D3(BJ)": 2.45, "r²SCAN-D4": 2.38, "B2GP-PLYP-D3(BJ)": 2.52, "CCSD(T)": 2.39}, {"member": "e⁻ + AsHF2 → AsF2 + H⁻", "ωB97M-V": 2.05, "PBE0-D3(BJ)": 2.16, "r²SCAN-D4": 2.09, "B2GP-PLYP-D3(BJ)": 2.25, "CCSD(T)": 2.16}], "agreement": {"margin": 0.05, "all methods": {"on_each_member's_sign": {"agree": 2, "disagree": 0}, "on_each_pair's_order": {"agree": 1, "disagree": 0}}, "PBE0-D3(BJ) against ωB97M-V": {"on_each_member's_sign": {"agree": 2, "disagree": 0}, "on_each_pair's_order": {"agree": 1, "disagree": 0}, "mean_difference": 0.115, "mean_absolute_difference_as_percent_of_the_mean_size": 5.3, "mean_absolute_difference_in_changes_between_members_as_percent_of_their_mean_size": 3.6}, "r²SCAN-D4 against ωB97M-V": {"on_each_member's_sign": {"agree": 2, "disagree": 0}, "on_each_pair's_order": {"agree": 1, "disagree": 0}, "mean_difference": 0.045, "mean_absolute_difference_as_percent_of_the_mean_size": 2.1, "mean_absolute_difference_in_changes_between_members_as_percent_of_their_mean_size": 3.6}, "B2GP-PLYP-D3(BJ) against ωB97M-V": {"on_each_member's_sign": {"agree": 2, "disagree": 0}, "on_each_pair's_order": {"agree": 1, "disagree": 0}, "mean_difference": 0.195, "mean_absolute_difference_as_percent_of_the_mean_size": 8.9, "mean_absolute_difference_in_changes_between_members_as_percent_of_their_mean_size": 3.6}, "CCSD(T) against ωB97M-V": {"on_each_member's_sign": {"agree": 2, "disagree": 0}, "on_each_pair's_order": {"agree": 1, "disagree": 0}, "mean_difference": 0.085, "mean_absolute_difference_as_percent_of_the_mean_size": 3.9, "mean_absolute_difference_in_changes_between_members_as_percent_of_their_mean_size": 17.9}}}, {"quantity": "the threshold at 0 K of dissociative ionisation, in eV", "methods_and_checks": ["A threshold is the least energy that an electron has to bring for the parts at rest, with no barrier or resonance calculated, and a negative one means that the step gives out energy. Single points in PySCF, in a triple-zeta basis with diffuse functions (quadruple zeta for CCSD(T)), on ωB97X-D3(BJ) structures, with a shared spin–orbit shift and, unless the value is vertical, zero-point energy. A member may never have been made. Each ion has the lowest form that any start reached. Other isomers weren't searched for, and may lie lower. The check that follows covers only the members that are marked as within it. On 16 measured thresholds of dissociative ionisation (of halomethanes, three hydrides and three carbonyls), ωB97M-V is off by a mean of 0.25 eV (2.1%), which passes the limit of 3% that was set beforehand, as do its trends."], "members": [{"member": "e⁻ + AsH3 → AsH2⁺ + H + 2 e⁻", "note": "It's within the check.", "ωB97M-V": 12.41, "PBE0-D3(BJ)": 12.53, "r²SCAN-D4": 12.72, "B2GP-PLYP-D3(BJ)": 12.38, "CCSD(T)": 12.46}, {"member": "e⁻ + AsHF2 → AsF2⁺ + H + 2 e⁻", "ωB97M-V": 11.84, "PBE0-D3(BJ)": 11.89, "r²SCAN-D4": 11.92, "B2GP-PLYP-D3(BJ)": 11.81, "CCSD(T)": 11.9}], "agreement": {"margin": 0.05, "all methods": {"on_each_member's_sign": {"agree": 2, "disagree": 0}, "on_each_pair's_order": {"agree": 1, "disagree": 0}}, "PBE0-D3(BJ) against ωB97M-V": {"on_each_member's_sign": {"agree": 2, "disagree": 0}, "on_each_pair's_order": {"agree": 1, "disagree": 0}, "mean_difference": 0.085, "mean_absolute_difference_as_percent_of_the_mean_size": 0.7, "mean_absolute_difference_in_changes_between_members_as_percent_of_their_mean_size": 12.3}, "r²SCAN-D4 against ωB97M-V": {"on_each_member's_sign": {"agree": 2, "disagree": 0}, "on_each_pair's_order": {"agree": 1, "disagree": 0}, "mean_difference": 0.195, "mean_absolute_difference_as_percent_of_the_mean_size": 1.6, "mean_absolute_difference_in_changes_between_members_as_percent_of_their_mean_size": 40.4}, "B2GP-PLYP-D3(BJ) against ωB97M-V": {"on_each_member's_sign": {"agree": 2, "disagree": 0}, "on_each_pair's_order": {"agree": 1, "disagree": 0}, "mean_difference": -0.03, "mean_absolute_difference_as_percent_of_the_mean_size": 0.2, "mean_absolute_difference_in_changes_between_members_as_percent_of_their_mean_size": 0.0}, "CCSD(T) against ωB97M-V": {"on_each_member's_sign": {"agree": 2, "disagree": 0}, "on_each_pair's_order": {"agree": 1, "disagree": 0}, "mean_difference": 0.055, "mean_absolute_difference_as_percent_of_the_mean_size": 0.5, "mean_absolute_difference_in_changes_between_members_as_percent_of_their_mean_size": 1.8}}}, {"quantity": "the threshold at 0 K of dissociative attachment, with the electron on what remains, in eV", "methods_and_checks": ["A threshold is the least energy that an electron has to bring for the parts at rest, with no barrier or resonance calculated, and a negative one means that the step gives out energy. Single points in PySCF, in a triple-zeta basis with diffuse functions (quadruple zeta for CCSD(T)), on ωB97X-D3(BJ) structures, with a shared spin–orbit shift and, unless the value is vertical, zero-point energy. A member may never have been made. Each ion has the lowest form that any start reached. Other isomers weren't searched for, and may lie lower. Thresholds of attachment aren't checked against measurements."], "members": [{"member": "e⁻ + AsH3 → AsH2⁻ + H", "ωB97M-V": 1.91, "PBE0-D3(BJ)": 1.87, "r²SCAN-D4": 1.89, "B2GP-PLYP-D3(BJ)": 1.9, "CCSD(T)": 1.89}, {"member": "e⁻ + AsHF2 → AsF2⁻ + H", "ωB97M-V": 1.66, "PBE0-D3(BJ)": 1.67, "r²SCAN-D4": 1.74, "B2GP-PLYP-D3(BJ)": 1.68, "CCSD(T)": 1.73}], "agreement": {"margin": 0.05, "all methods": {"on_each_member's_sign": {"agree": 2, "disagree": 0}, "on_each_pair's_order": {"agree": 1, "disagree": 0}}, "PBE0-D3(BJ) against ωB97M-V": {"on_each_member's_sign": {"agree": 2, "disagree": 0}, "on_each_pair's_order": {"agree": 1, "disagree": 0}, "mean_difference": -0.015, "mean_absolute_difference_as_percent_of_the_mean_size": 1.4, "mean_absolute_difference_in_changes_between_members_as_percent_of_their_mean_size": 20.0}, "r²SCAN-D4 against ωB97M-V": {"on_each_member's_sign": {"agree": 2, "disagree": 0}, "on_each_pair's_order": {"agree": 1, "disagree": 0}, "mean_difference": 0.03, "mean_absolute_difference_as_percent_of_the_mean_size": 2.8, "mean_absolute_difference_in_changes_between_members_as_percent_of_their_mean_size": 40.0}, "B2GP-PLYP-D3(BJ) against ωB97M-V": {"on_each_member's_sign": {"agree": 2, "disagree": 0}, "on_each_pair's_order": {"agree": 1, "disagree": 0}, "mean_difference": 0.005, "mean_absolute_difference_as_percent_of_the_mean_size": 0.8, "mean_absolute_difference_in_changes_between_members_as_percent_of_their_mean_size": 12.0}, "CCSD(T) against ωB97M-V": {"on_each_member's_sign": {"agree": 2, "disagree": 0}, "on_each_pair's_order": {"agree": 1, "disagree": 0}, "mean_difference": 0.025, "mean_absolute_difference_as_percent_of_the_mean_size": 2.5, "mean_absolute_difference_in_changes_between_members_as_percent_of_their_mean_size": 36.0}}}]}